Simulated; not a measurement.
{"what": "The passage of one Al atom through monolayer 1H-MoS₂ with O in place of both S atoms of one column.", "series": ["Metals through monolayer 1H-MoS₂ with O in place of both S atoms of one column (the metal changes)", "Al through openings in monolayer 1H-MoS₂ (the opening changes)"], "method": "Plane-wave PAW DFT in our DFT code, with a smooth cutoff about 540 eV, Gaussian smearing of 0.01 eV, a dipole correction and a search for lower electronic states at each minimum and top. Structures, and every value that names no other method, are from r²SCAN+rVV10 on Γ alone, at its own lattice constant. The values of HSE06+rVV10, rev-vdW-DF2, RPBE are single points at those structures, and not their own minima or saddles. HSE06's rVV10 has our DFT code's own fitted damping. RPBE has no dispersion. Each value under energies includes the change that r²SCAN+rVV10 gave on a Γ-centred 3×3 k-mesh. The periodic cell is neutral, with one guest, and the sheet free-standing, with no substrate, metal film or field. Energies are static, with no zero-point or thermal terms, and with collinear spin and no spin–orbit coupling.", "search": "The learned potential PET-MAD-S 1.6 proposed the structures: it dropped the atom on up to ten spots of each face (or of one, where they're alike) and put it at 16 random places in the sheet, all within 2.4 Å of the defect's middle, and relaxed 13 ways through, of which 2 had their minima relaxed in DFT. The minima and tops given here were then relaxed in r²SCAN+rVV10, with every atom free and the cell fixed, the tops by a climbing elastic band. The atom was also dropped into the widest channel in r²SCAN+rVV10 itself. The path is the lowest over all those hops, which may be joined through copies by symmetry. Hops that looked far lower than the highest weren't climbed. No path was tried on which the atom stays behind in place of one of the sheet's, so a lower route may exist.", "lab_check": "The barriers are unchecked, as we found no measured one for a metal's passage through a known opening. Against related measurements, mostly on supported sheets or bulk crystals, r²SCAN+rVV10 missed two of our marks. Taking a top under the free atom's energy plus 0.3 eV as passable, it gave 4 of 5 reported outcomes (3 of them inferred with DFT's help), but not the only one that was blocked, Au at bilayer silica. For K on graphene it gave a binding 46% (0.46 eV) stronger, and a height just over 7% lower, than those on graphite, against marks of 25% and 7%. It met our marks on 6 bond lengths in graphene's holes (1.2% off on average; 4 are EXAFS fits of N-doped carbon powders) and on adatoms' sites and magnetism (5 of 6 right, but not Co's site).", "known_errors": "The search can miss a lower path or minimum. A second one, with other random starts and twice the effort, moved 5 of 58 random cases' barriers by over 0.1 eV: one down by 0.4 eV (53%), and four up by 8 to 14%. Another learned potential led DFT to a barrier over 0.1 eV lower in 2 of 27 (by 4 to 5%), and to such a deeper minimum in 1 of 28 (by 7% of its binding). Cells about twice as large moved 10 barriers by 0.05 eV on average (1.5% of their mean, but 45% of the smallest), and their binding energies by up to 7%, though the cases that depend most on the k-mesh weren't among them. In 4 cases VASP, on the same structures, differed by up to 0.02 eV in the barrier (at most 8%) and up to 0.13 eV in the binding energy (29% of that one).", "definitions": "A minimum counts if the guest has pulled none of the sheet's atoms from its place and lies within 3.2 Å of the defect's axis, or else only where no other was found. A landing is the lowest such one that an atom dropped from that side relaxed into, which can lie within the sheet, or at which the proposed paths stopped at over 2.1 Å from the middle on that side, if the way from there has the same top. A barrier is the path's top over that landing, so it leaves out the energy to get away again afterwards. The binding energy is the free atom's and the empty sheet's, less that of the deepest minimum that counts, which needn't lie on the path. A height is over the sheet's middle plane, as that lies about the atom. The solid metal is fcc Al.", "empty_sheet": {"cell": "Mo27S52O2", "unstrained_lattice_constant_A": 3.172, "faces_are_alike": true, "widest_straight_channel_radius_to_the_nuclei_A": 1.77, "cell_moment_muB": {"r²SCAN+rVV10": 0.0, "HSE06+rVV10": 0.0, "rev-vdW-DF2": 0.0, "RPBE": 0.0}, "highest_filled_and_lowest_empty_level_from_the_upper_vacuum_eV": {"r²SCAN+rVV10": [-6.11, -4.48], "HSE06+rVV10": [-6.43, -4.36]}, "about": "This is the lowest form that was found from starts near the plain cut. One whose atoms have hopped to other sites could be lower.", "largest_move_as_the_opening_relaxed_A": 0.16}, "free_atom_moment_muB": {"r²SCAN+rVV10": 1.0, "HSE06+rVV10": 1.0, "rev-vdW-DF2": 1.0, "RPBE": 1.0}, "energies": {"barrier_from_above_eV": {"r²SCAN+rVV10": 3.61, "HSE06+rVV10": 3.38, "rev-vdW-DF2": 3.93, "RPBE": 3.76}, "binding_energy_eV": {"r²SCAN+rVV10": 2.32, "HSE06+rVV10": 2.45, "rev-vdW-DF2": 2.19, "RPBE": 1.55}, "top_over_the_free_atom_eV": {"r²SCAN+rVV10": 1.29, "HSE06+rVV10": 0.93, "rev-vdW-DF2": 1.73, "RPBE": 2.21}, "deepest_minimum_over_the_solid_metal_eV": {"r²SCAN+rVV10": 1.41}, "top_over_the_solid_metal_eV": {"r²SCAN+rVV10": 5.02}, "deepest_minimum_over_an_adatom_on_the_perfect_sheet_eV": {"r²SCAN+rVV10": -0.75, "HSE06+rVV10": -0.77, "rev-vdW-DF2": -0.7, "RPBE": -0.56}, "top_over_an_adatom_on_the_perfect_sheet_eV": {"r²SCAN+rVV10": 2.86, "HSE06+rVV10": 2.61, "rev-vdW-DF2": 3.23, "RPBE": 3.2}}, "agreement": {"barrier_from_above": "The 4 functionals span 0.55 eV (15% of r²SCAN+rVV10's value), and agree on the sign.", "binding_energy": "The 4 functionals span 0.90 eV (39% of r²SCAN+rVV10's value), and agree on the sign.", "top_over_the_free_atom": "The 4 functionals span 1.28 eV (99% of r²SCAN+rVV10's value), and agree on the sign."}, "rates": {"about": "log₁₀ of the passages a second of an atom at the upper landing, by Arrhenius's law with an assumed, and not calculated, attempt frequency of 10¹³ per second. It leaves out getting away on the far side, and the atom's leaving by easier ways.", "at_100_C": {"r²SCAN+rVV10": -35.8, "HSE06+rVV10": -32.7, "rev-vdW-DF2": -40.1, "RPBE": -37.8, "spread_in_decades": 7.4}, "at_400_C": {"r²SCAN+rVV10": -14.0, "HSE06+rVV10": -12.3, "rev-vdW-DF2": -16.4, "RPBE": -15.2, "spread_in_decades": 4.1}}, "landing_from_above": {"height_A": 2.92, "nearest_neighbours_A": {"O": [1.84]}, "guest_hirshfeld_moment_muB": 0.0, "guest_bader_charge_e": 1.04, "largest_move_of_a_sheet_atom_A": 0.09, "cell_moment_muB": {"r²SCAN+rVV10": 1.0, "HSE06+rVV10": 1.0, "rev-vdW-DF2": 1.0, "RPBE": 1.0}, "about_the_moments": "On the finer k-mesh r²SCAN+rVV10 gives the cell 0.78 μB, so these moments, and the splitting of any levels, come partly from the coarser one.", "highest_filled_and_lowest_empty_level_from_the_upper_vacuum_eV": {"r²SCAN+rVV10": [-4.47, -4.37], "HSE06+rVV10": [-4.64, -4.26]}}, "top_of_the_path": {"height_A": 0.97, "nearest_neighbours_A": {"O": [1.7, 1.89], "S": [2.38, 2.38], "Mo": [2.45, 2.74, 2.74]}, "guest_hirshfeld_moment_muB": 0.09, "guest_bader_charge_e": 2.42, "sheet_bonds_opened": ["Mo–O from 2.06 to 4.12 Å", "Mo–O from 2.06 to 2.89 Å"], "sheet_bonds_made": ["Mo–S from 4.10 to 2.65 Å", "Mo–S from 4.10 to 2.66 Å"], "largest_move_of_a_sheet_atom_A": 1.47, "cell_moment_muB": {"r²SCAN+rVV10": 1.0, "HSE06+rVV10": 1.0, "rev-vdW-DF2": 1.0, "RPBE": 1.0}, "highest_filled_and_lowest_empty_level_from_the_upper_vacuum_eV": {"r²SCAN+rVV10": [-5.61, -4.82], "HSE06+rVV10": [-5.94, -4.68]}, "energy_of_bending_the_sheet_alone_eV": 7.53}, "path": {"about": "From above to below, in r²SCAN+rVV10, without the finer mesh. Energies count from the landing from above, and the images' include the smearing's entropy.", "steps": [{"minimum_eV": 0.0, "height_A": 2.92, "nearest_neighbours_A": {"O": [1.84]}}, {"hop": "climbed", "top_eV": 3.68, "images_height_A": [2.92, 2.54, 1.83, 1.37, 0.97, 0.57, 0.13, -0.01, 0.0], "images_eV": [0.0, 0.47, 2.05, 2.97, 3.68, 3.51, 3.14, 3.18, 3.11], "images_cell_moment_muB": [1.0, 1.0, 1.0, 1.0, 1.0, 1.0, 1.0, 1.0, 1.0]}, {"minimum_eV": 3.11, "height_A": 0.0, "nearest_neighbours_A": {"O": [1.79, 1.79], "Mo": [2.37, 2.47, 2.73, 2.93]}}, {"hop": "a copy of another by symmetry", "top_eV": 3.68, "images_height_A": [-0.0, 0.01, -0.13, -0.57, -0.97, -1.37, -1.83, -2.54, -2.92], "images_eV": [3.11, 3.18, 3.14, 3.51, 3.68, 2.97, 2.05, 0.47, 0.0], "images_cell_moment_muB": [1.0, 1.0, 1.0, 1.0, 1.0, 1.0, 1.0, 1.0, 1.0]}, {"minimum_eV": 0.0, "height_A": -2.92, "nearest_neighbours_A": {"O": [1.84]}}], "crosses_this_far_from_the_axis_A": 1.1, "higher_paths_tops_eV": [5.12]}, "structures": {"about": "Cartesian positions in Å, from r²SCAN+rVV10, of the guest and of 24 of the sheet's atoms about its way.", "cell": [[14.276, 8.242, 0.0], [-14.276, 8.242, 0.0], [0.0, 0.0, 17.0]], "empty": ["Mo 3.14 -1.81 0.00", "Mo 1.46 0.84 0.00", "S 3.10 0.01 1.55", "S 3.10 0.01 -1.55", "S -4.75 2.74 1.56", "S -4.75 2.74 -1.56", "Mo -1.46 0.84 0.00", "O 0.00 0.00 1.17", "O 0.00 0.00 -1.17", "Mo -3.16 3.63 0.00", "S -1.56 2.68 1.55", "S -1.56 2.68 -1.55", "Mo 0.00 3.63 0.00", "S 1.56 2.68 1.55", "S 1.56 2.68 -1.55", "Mo -3.14 -1.81 0.00", "S -1.54 -2.69 1.55", "S -1.54 -2.69 -1.55", "Mo 0.00 -1.69 0.00", "S 1.54 -2.69 1.55", "S 1.54 -2.69 -1.55", "Mo -4.72 0.92 0.00", "S -3.10 0.01 1.55", "S -3.10 0.01 -1.55"], "landing_from_above": ["Al -0.66 0.38 2.95", "Mo 3.14 -1.81 0.00", "Mo 1.50 0.87 0.01", "S 3.12 0.02 1.56", "S 3.10 0.02 -1.55", "S -4.77 2.75 1.56", "S -4.76 2.75 -1.56", "Mo -1.50 0.86 -0.01", "O -0.02 0.01 1.26", "O 0.01 0.00 -1.10", "Mo -3.18 3.64 0.00", "S -1.56 2.70 1.56", "S -1.57 2.69 -1.55", "Mo 0.01 3.63 0.00", "S 1.58 2.70 1.56", "S 1.57 2.68 -1.55", "Mo -3.14 -1.83 0.00", "S -1.55 -2.72 1.56", "S -1.53 -2.70 -1.55", "Mo 0.00 -1.73 0.01", "S 1.55 -2.71 1.56", "S 1.53 -2.70 -1.55", "Mo -4.74 0.93 0.00", "S -3.12 0.00 1.56", "S -3.12 0.01 -1.55"], "top_of_the_path": ["Al -0.97 0.56 1.15", "Mo 3.20 -1.85 0.07", "Mo 1.58 0.84 0.19", "S 3.25 -0.03 1.65", "S 3.09 -0.01 -1.46", "S -4.57 2.64 1.31", "S -4.68 2.70 -1.63", "Mo -2.72 1.57 -0.25", "O 0.40 -0.23 1.75", "O -0.22 0.13 -0.53", "Mo -3.07 4.01 -0.13", "S -1.53 2.84 1.54", "S -1.51 2.96 -1.72", "Mo 0.10 3.72 -0.01", "S 1.61 2.74 1.62", "S 1.59 2.59 -1.48", "Mo -3.17 -1.94 -0.01", "S -1.56 -2.77 1.62", "S -1.45 -2.67 -1.48", "Mo 0.07 -1.79 0.19", "S 1.65 -2.80 1.65", "S 1.56 -2.67 -1.46", "Mo -5.01 0.66 -0.13", "S -3.22 -0.09 1.54", "S -3.31 -0.17 -1.72"]}, "run_times": ["relaxation with r²SCAN+rVV10 in our DFT code (3 atoms): 6 s on 8 vCPUs (AMD EPYC).", "starting structures, relaxed by the learned potential PET-MAD-S 1.6 (81 atoms): 46 s on 4 vCPUs (AMD EPYC).", "r²SCAN+rVV10 relaxations in our DFT code, with searches for lower electronic states, 9 runs (81 to 82 atoms): 117 to 359 s each on 16 vCPUs (AMD EPYC).", "a search for resting places and paths, by the learned potential PET-MAD-S 1.6 (82 atoms): 1,770 s on 8 vCPUs (AMD EPYC).", "r²SCAN+rVV10 climbing elastic band in our DFT code, with a search for lower electronic states at its top, 2 runs (82 atoms): 2,321 to 4,419 s each on 16 vCPUs (AMD EPYC).", "single points in our DFT code, with searches for lower electronic states, by r²SCAN+rVV10, rev-vdW-DF2, RPBE, 4 runs (1 to 82 atoms): 330 to 1,099 s each on 16 vCPUs (AMD EPYC).", "HSE06+rVV10 single point in our DFT code, started from r²SCAN+rVV10's, with searches for lower electronic states, 4 runs (1 to 82 atoms): 39 to 57 s each on one H200.", "single points in our DFT code, with searches for lower electronic states, by r²SCAN+rVV10 (81 atoms): 334 s on 16 vCPUs (AMD EPYC).", "r²SCAN+rVV10 relaxation of the solid metal in our DFT code (1 atoms): 16 s on 8 vCPUs (AMD EPYC)."]}